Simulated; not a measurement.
{"material": "W(110) on NbSi₂(0001) (C40 structure)", "family": "metal films on ceramics with which they would react", "design": {"metal": "W(110)", "substrate": "NbSi2(0001)"}, "interface": "W(110) on NbSi₂(0001) (C40 structure)", "metal_structure": "bcc", "model": "A clean film on a clean face, at 0 K. It is strained to a common cell with at least six of its atoms to a layer, and never to a smaller one or a multiple of that, even where the two lattices match, so it usually meets the face at many different sites. The work of adhesion is the work to part them, or twice the metal's surface energy if that is less. The contact angle follows from it by the Young–Dupré equation.", "method": "r²SCAN+rVV10 with PAW at 450 eV, in the DFT code. The learned potential PET-MAD searched for the face's reconstruction and the film's placing, and DFT relaxed the lowest that it found, with the ceramic's lower half held and the film's outer layers rigid. There is no dipole correction. Each material's crystal and surface energy, and an insulator's band edges, were calculated once beforehand, and aren't among this design's timed runs.", "check_against_measurements": {"summary": "This method failed its check. On 45 pairs that would react, changes in the work of adhesion were 1.3 J/m² from those of liquid drops, mostly read at second hand, where 0.45 was allowed and predicting none gives 0.94. Under half of the large changes had the right sign. The drops' works were divided by 0.78, for temperature. A real drop lies on the products of its reaction, while this film lies on the unreacted crystal. The angle was not scored, and the height and any barrier are unchecked.", "properties": {}}, "work_of_adhesion_J_per_m2": 5.08, "work_to_part_J_per_m2": 5.08, "work_to_part_before_sides_relax_J_per_m2": 5.35, "work_to_part_by_PET_MAD_J_per_m2": 4.43, "given_back_as_sides_relax_J_per_m2": {"film": 0.14, "ceramic": 0.14}, "contact_angle_degrees": 73, "metal_surface_energy_J_per_m2": 3.91, "ceramic_surface_energy_mean_of_both_faces_J_per_m2": 2.64, "first_layer_above_highest_ceramic_atom_angstrom": 2.16, "first_layer_to_nearest_ceramic_atom": {"W–Nb": {"least_angstrom": 2.64, "mean_angstrom": 2.97, "film_atoms": 11, "film_atoms_near_the_least": 6, "near_means_within_angstrom": 0.35}, "W–Si": {"least_angstrom": 2.46, "mean_angstrom": 2.63, "film_atoms": 11, "film_atoms_near_the_least": 9, "near_means_within_angstrom": 0.35}}, "in_the_top_angstrom_of_a_cell_of_the_bare_face": "2 Si and 1 Nb", "area_angstrom2": 79.3, "film_principal_strains": [0.0428, -0.0221], "angle_as_laid_between_film_shortest_in_plane_bond_and_face_shortest_repeat_degrees": 7.6, "k_mesh": [3, 3, 1], "crystals": ["NbSi₂ is indexed in P6222, with a = 4.783 Å, c = 6.579 Å, as DFT relaxed it. It started from the Crystallography Open Database's entry 1532204, which PET-MAD relaxed first."], "structure_relaxed_by_PET_MAD": {"cell_angstrom": [[0.0, 8.285, 0.0], [-9.567, 0.0, 0.0], [0.0, 0.0, 30.986]], "elements": ["Nb", "Nb", "Nb", "Nb", "Si", "Si", "Si", "Si", "Si", "Si", "Si", "Si", "Nb", "Nb", "Nb", "Nb", "Si", "Si", "Si", "Si", "Si", "Si", "Si", "Si", "Nb", "Nb", "Nb", "Nb", "Si", "Si", "Si", "Si", "Si", "Si", "Si", "Si", "Nb", "Nb", "Nb", "Nb", "Si", "Si", "Si", "Si", "Si", "Si", "Si", "Si", "Nb", "Nb", "Nb", "Nb", "Si", "Si", "Si", "Si", "Si", "Si", "Si", "Si", "Nb", "Nb", "Nb", "Nb", "Si", "Si", "Si", "Si", "Si", "Si", "Si", "Si", "W", "W", "W", "W", "W", "W", "W", "W", "W", "W", "W", "W", "W", "W", "W", "W", "W", "W", "W", "W", "W", "W", "W", "W", "W", "W", "W", "W", "W", "W", "W", "W", "W", "W", "W", "W", "W", "W", "W", "W", "W", "W", "W", "W"], "positions_angstrom": [[-3.587, 2.074, 5.577], [-5.978, 6.216, 5.577], [-8.37, 2.074, 5.577], [-1.195, 6.216, 5.577], [-1.224, 0.678, 5.501], [-3.615, 4.82, 5.501], [-6.007, 0.678, 5.501], [-8.399, 4.82, 5.501], [-5.949, 3.471, 5.5], [-8.341, 7.613, 5.5], [-1.166, 3.471, 5.5], [-3.558, 7.613, 5.5], [-5.979, 2.073, 7.74], [-8.371, 6.215, 7.74], [-1.196, 2.073, 7.74], [-3.588, 6.215, 7.74], [-3.517, 3.479, 7.698], [-5.909, 7.622, 7.698], [-8.3, 3.479, 7.698], [-1.125, 7.622, 7.698], [-3.659, 0.667, 7.698], [-6.05, 4.809, 7.698], [-8.442, 0.667, 7.698], [-1.267, 4.809, 7.698], [-2.392, 0.0, 9.91], [-4.783, 4.142, 9.91], [-7.175, 0.0, 9.91], [0.0, 4.142, 9.91], [-4.783, 1.315, 9.91], [-7.175, 5.458, 9.91], [0.0, 1.315, 9.91], [-2.392, 5.458, 9.91], [-2.392, 2.828, 9.91], [-4.783, 6.97, 9.91], [-7.175, 2.828, 9.91], [0.0, 6.97, 9.91], [-3.591, 2.066, 12.109], [-5.976, 6.217, 12.109], [-8.374, 2.078, 12.095], [-1.193, 6.206, 12.095], [-1.143, 0.653, 12.095], [-3.544, 4.799, 12.124], [-5.925, 0.664, 12.12], [-8.312, 4.802, 12.091], [-6.022, 3.483, 12.12], [-8.424, 7.629, 12.091], [-1.254, 3.481, 12.089], [-3.64, 7.617, 12.118], [-5.974, 2.076, 14.335], [-8.33, 6.223, 14.279], [-1.228, 2.06, 14.278], [-3.583, 6.205, 14.337], [-3.519, 3.475, 14.33], [-5.907, 7.627, 14.313], [-8.314, 3.494, 14.261], [-1.121, 7.606, 14.261], [-3.646, 0.655, 14.31], [-6.035, 4.808, 14.324], [-8.43, 0.676, 14.258], [-1.241, 4.79, 14.261], [-2.412, -0.161, 16.456], [-4.782, 4.138, 16.468], [-7.143, 0.161, 16.454], [-9.564, 4.137, 16.422], [-4.716, 1.465, 16.645], [-7.211, 5.654, 16.677], [-9.653, 1.279, 16.393], [-2.255, 5.406, 16.558], [-2.35, 2.629, 16.676], [-4.844, 6.818, 16.642], [-7.297, 2.883, 16.552], [0.102, 7.004, 16.403], [-6.428, 2.192, 18.812], [-8.239, 4.49, 18.831], [-3.893, 2.996, 18.853], [-5.676, 5.283, 18.852], [-7.474, 7.411, 18.844], [-9.026, 1.561, 18.772], [-1.329, 3.793, 18.83], [-3.141, 6.086, 18.814], [-4.785, -0.003, 18.722], [-0.55, 6.719, 18.772], [-2.098, 0.87, 18.847], [-6.951, 0.726, 21.03], [-8.687, 2.996, 21.029], [-4.336, 1.494, 21.037], [-6.08, 3.751, 21.037], [-7.848, 6.008, 21.048], [-0.002, -0.003, 21.008], [-1.724, 2.268, 21.049], [-3.491, 4.526, 21.039], [-5.236, 6.784, 21.037], [-0.883, 5.28, 21.03], [-2.62, 7.552, 21.032], [-6.525, 2.256, 23.251], [-8.264, 4.515, 23.251], [-3.916, 3.009, 23.251], [-5.655, 5.268, 23.251], [-7.394, 7.528, 23.251], [-9.134, 1.502, 23.251], [-1.306, 3.762, 23.251], [-3.046, 6.022, 23.251], [-4.785, -0.004, 23.251], [-0.437, 6.775, 23.251], [-2.176, 0.749, 23.251], [-6.96, 0.749, 25.486], [-8.699, 3.009, 25.486], [-4.35, 1.502, 25.486], [-6.09, 3.762, 25.486], [-7.829, 6.022, 25.486], [-0.002, -0.004, 25.486], [-1.741, 2.256, 25.486], [-3.481, 4.515, 25.486], [-5.22, 6.775, 25.486], [-0.872, 5.268, 25.486], [-2.611, 7.528, 25.486]]}, "structure_relaxed_by_DFT": {"cell_angstrom": [[0.0, 8.285, 0.0], [-9.567, 0.0, 0.0], [0.0, 0.0, 30.986]], "elements": ["Nb", "Nb", "Nb", "Nb", "Si", "Si", "Si", "Si", "Si", "Si", "Si", "Si", "Nb", "Nb", "Nb", "Nb", "Si", "Si", "Si", "Si", "Si", "Si", "Si", "Si", "Nb", "Nb", "Nb", "Nb", "Si", "Si", "Si", "Si", "Si", "Si", "Si", "Si", "Nb", "Nb", "Nb", "Nb", "Si", "Si", "Si", "Si", "Si", "Si", "Si", "Si", "Nb", "Nb", "Nb", "Nb", "Si", "Si", "Si", "Si", "Si", "Si", "Si", "Si", "Nb", "Nb", "Nb", "Nb", "Si", "Si", "Si", "Si", "Si", "Si", "Si", "Si", "W", "W", "W", "W", "W", "W", "W", "W", "W", "W", "W", "W", "W", "W", "W", "W", "W", "W", "W", "W", "W", "W", "W", "W", "W", "W", "W", "W", "W", "W", "W", "W", "W", "W", "W", "W", "W", "W", "W", "W", "W", "W", "W", "W"], "positions_angstrom": [[-3.587, 2.074, 5.577], [-5.978, 6.216, 5.577], [-8.37, 2.074, 5.577], [-1.195, 6.216, 5.577], [-1.224, 0.678, 5.501], [-3.615, 4.82, 5.501], [-6.007, 0.678, 5.501], [-8.399, 4.82, 5.501], [-5.949, 3.471, 5.5], [-8.341, 7.613, 5.5], [-1.166, 3.471, 5.5], [-3.558, 7.613, 5.5], [-5.979, 2.073, 7.74], [-8.371, 6.215, 7.74], [-1.196, 2.073, 7.74], [-3.588, 6.215, 7.74], [-3.517, 3.479, 7.698], [-5.909, 7.622, 7.698], [-8.3, 3.479, 7.698], [-1.125, 7.622, 7.698], [-3.659, 0.667, 7.698], [-6.05, 4.809, 7.698], [-8.442, 0.667, 7.698], [-1.267, 4.809, 7.698], [-2.392, 0.0, 9.91], [-4.783, 4.142, 9.91], [-7.175, 0.0, 9.91], [0.0, 4.142, 9.91], [-4.783, 1.315, 9.91], [-7.175, 5.458, 9.91], [0.0, 1.315, 9.91], [-2.392, 5.458, 9.91], [-2.392, 2.828, 9.91], [-4.783, 6.97, 9.91], [-7.175, 2.828, 9.91], [0.0, 6.97, 9.91], [-3.589, 2.073, 12.116], [-5.977, 6.212, 12.116], [-8.369, 2.074, 12.094], [-1.197, 6.211, 12.095], [-1.144, 0.658, 12.095], [-3.546, 4.807, 12.118], [-5.931, 0.661, 12.118], [-8.316, 4.804, 12.09], [-6.021, 3.479, 12.119], [-8.422, 7.627, 12.096], [-1.25, 3.482, 12.091], [-3.635, 7.624, 12.119], [-5.985, 2.062, 14.342], [-8.346, 6.206, 14.286], [-1.218, 2.078, 14.286], [-3.578, 6.223, 14.342], [-3.503, 3.509, 14.336], [-5.912, 7.624, 14.315], [-8.322, 3.495, 14.269], [-1.124, 7.625, 14.258], [-3.653, 0.661, 14.316], [-6.061, 4.776, 14.336], [-8.44, 0.66, 14.258], [-1.243, 4.789, 14.269], [-2.419, -0.174, 16.454], [-4.783, 4.142, 16.477], [-7.146, 0.172, 16.454], [-9.566, 4.14, 16.421], [-4.756, 1.484, 16.659], [-7.185, 5.632, 16.659], [-9.675, 1.266, 16.416], [-2.284, 5.416, 16.559], [-2.382, 2.649, 16.658], [-4.81, 6.799, 16.658], [-7.279, 2.868, 16.558], [0.11, 7.018, 16.416], [-6.448, 2.197, 18.81], [-8.236, 4.471, 18.818], [-3.913, 2.987, 18.874], [-5.659, 5.294, 18.874], [-7.485, 7.417, 18.859], [-9.055, 1.546, 18.784], [-1.335, 3.808, 18.818], [-3.124, 6.085, 18.81], [-4.785, -0.002, 18.749], [-0.516, 6.731, 18.781], [-2.085, 0.864, 18.858], [-6.958, 0.733, 21.019], [-8.689, 3.007, 21.015], [-4.339, 1.496, 21.022], [-6.082, 3.758, 21.03], [-7.847, 6.007, 21.046], [-0.002, -0.003, 20.999], [-1.724, 2.273, 21.046], [-3.49, 4.522, 21.03], [-5.232, 6.785, 21.023], [-0.882, 5.273, 21.014], [-2.613, 7.548, 21.018], [-6.525, 2.257, 23.242], [-8.264, 4.516, 23.242], [-3.916, 3.01, 23.242], [-5.655, 5.27, 23.242], [-7.395, 7.529, 23.242], [-9.134, 1.504, 23.242], [-1.307, 3.763, 23.242], [-3.046, 6.023, 23.242], [-4.786, -0.003, 23.242], [-0.437, 6.776, 23.242], [-2.176, 0.75, 23.242], [-6.96, 0.75, 25.478], [-8.699, 3.01, 25.478], [-4.351, 1.504, 25.478], [-6.09, 3.763, 25.478], [-7.83, 6.023, 25.478], [-0.002, -0.003, 25.478], [-1.742, 2.257, 25.478], [-3.481, 4.516, 25.478], [-5.22, 6.776, 25.478], [-0.872, 5.27, 25.478], [-2.611, 7.529, 25.478]]}, "notes_on_the_results": {"warnings": ["By PET-MAD's energies of known phases, these two would react, by 0.07 eV an atom. This is their contact before any new phase has grown."]}, "run_times": ["search of a film's placings with PET-MAD (116 atoms): 58 s on 16 vCPUs (Intel Xeon).", "r²SCAN+rVV10 relaxation of a slab, 5 runs (44 to 116 atoms): 37 to 626 s each on 16 vCPUs (AMD EPYC, Intel Xeon)."]}